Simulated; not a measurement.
{"formula": "CsBeAuS2", "space_group": "Cmme", "property": "effective masses", "method": {"name": "r²SCAN+rVV10 without spin–orbit coupling or phonons, as the bare bands' conductivity masses, averaged over each edge's carriers at 300 K", "program": "The DFT code and BoltzTraP2 26.3.1", "known_error": "In our tests against HSE06 with spin–orbit coupling, r²SCAN's mean masses were 8% off for the electrons of 12 semiconductors and 13% off for the holes of nine, which were mostly too light."}, "notes": ["A carrier's mass is the harmonic mean over directions.", "The distance to the next band is the least at one k-point, among the states within 0.1 eV of the edge.", "Spin–orbit coupling on its heavy atoms can change the masses markedly.", "Coordinates of k are in the reciprocal axes of the conventional cell.", "The remaining notes are on the crystal's structure and ground state.", "The gap in r²SCAN+rVV10 is typically 20 to 30% too narrow, by our tests.", "With spin–orbit coupling a gap in r²SCAN+rVV10 is usually too narrow, so it needn't be nearer the real one than the gap without."], "structure": {"cell": {"a": 5.69, "b": 12.946, "c": 6.42}, "sites": [["Cs", "4g", 0, 0.25, 0.2621], ["Be", "4a", 0.25, 0, 0], ["Au", "4d", 0, 0, 0.5], ["S", "8m", 0, 0.0868, 0.8207]], "relaxed_in": "r²SCAN+rVV10", "starting_structure": "a calculated one, made by putting other elements into a structure from the Materials Project or the Crystallography Open Database and relaxing it with the learned potential PET-OMat"}, "values": {"electron_mass_mₑ": 0.42, "electron_masses_by_direction_mₑ": {"along a": 0.25, "along c": 0.46, "along b": 0.94}, "electron_density_of_states_mass_mₑ": 0.57, "effective_density_of_conduction_states_at_300_K_per_cm3": 1.1e+19, "conduction_bottom_at": "zone-boundary point k = (0, 1, 0)", "distance_to_the_next_conduction_band_eV": 0.02, "hole_mass_mₑ": 0.27, "hole_masses_by_direction_mₑ": {"along a": 0.1, "along c": 0.86, "along b": 50}, "hole_density_of_states_mass_mₑ": 1.2, "effective_density_of_valence_states_at_300_K_per_cm3": 3.5e+19, "valence_top_at": "Γ", "distance_to_the_next_valence_band_eV": 1.68}, "ground_state": {"method": "r²SCAN+rVV10", "program": "dft", "energy_above_hull_meV_per_atom": 10, "magnetic_order": "none"}, "run_times": {"this_property": ["r²SCAN+rVV10 single point with band energies (10 atoms, 48 k-points, bands at 51 k-points): 17 s on 4 vCPUs (Intel Xeon).", "r²SCAN+rVV10 single point with band energies, 5 runs (10 atoms, 48 k-points): from 11 s (bands at 224 k-points) to 23 s (bands at 320 k-points) on 16 vCPUs (Intel Xeon), summing to 75 s.", "BoltzTraP2, band interpolation and Boltzmann transport (10 atoms, 3 bands, 750 irreducible k-points): 18 s on 4 vCPUs (Intel Xeon).", "Together these used 22 vCPU-minutes."]}}